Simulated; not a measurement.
{"formula": "NaBiO3", "space_group": "R-3", "property": "band gap", "method": {"name": "HSE06, without phonons or spin–orbit coupling, but for the values that name the coupling", "program": "dft", "known_error": "In our tests on 150 semiconductors to which it gave 1 to 4 eV, HSE06 missed the measured gap by 0.3 eV on average, and was up to about 1 eV too narrow in ionic ones."}, "notes": ["HSE06's band edges were sought on its k-mesh, at points where the ground state's bands lie at or near their edges, and where its own levels pointed to a narrower gap. So a place that symmetry doesn't fix is usually taken from those bands, and is only rough.", "The change that spin–orbit coupling makes to the gap is from HSE06 made self-consistent with it.", "Coordinates of k are in the reciprocal axes of the conventional cell."], "structure": {"cell": {"a": 5.586, "c": 15.893}, "sites": [["Na", "6c", 0, 0, 0.1388], ["Bi", "6c", 0, 0, 0.3433], ["O", "18f", 0.0169, 0.3869, 0.9254]], "relaxed_in": "r²SCAN", "starting_structure": "a measured one from the Crystallography Open Database"}, "values": {"band_gap_eV": 2.65, "gap_type": "indirect", "valence_top_at": "near k = (0.21, 0.07, 0.71)", "conduction_bottom_at": "Γ", "least_direct_gap_eV": 2.73, "least_direct_gap_at": "Γ", "band_gap_with_spin_orbit_eV": 2.67, "least_direct_gap_with_spin_orbit_eV": 2.75}, "measured": ["The measured optical gap is 2.6 eV, at an unstated temperature, taken here to be of the form with space group R-3 (quoted by Zhou and Zhao, 2016).", "A measured optical gap includes the effect of vibrations, which usually narrow it, by as much as 1 eV in the widest gaps. The exciton's binding lowers it too, and only some calculations include that. It can lie above a calculated one where the gap is indirect or forbidden, or where it is read from a Tauc plot, which depends on the kind of transition that is assumed.", "Measured: band gap 2.53 eV."], "ground_state": {"method": "r²SCAN", "program": "dft", "energy_above_hull_meV_per_atom": 0, "band_gap_eV": 1.72, "band_gap_with_spin_orbit_eV": 1.75, "magnetic_order": "none"}, "run_times": {"this_property": ["HSE06 single point with band energies, 2 runs (10 atoms, bands at 2 k-points): 9 s (4×4×4 k-mesh) and 10 s (3×3×3 k-mesh) on 16 vCPUs (AMD EPYC).", "HSE06+SOC single point with band energies (10 atoms, 3×3×3 k-mesh, bands at 2 k-points): 45 s on 16 vCPUs (AMD EPYC).", "Together these used 17 vCPU-minutes."]}}